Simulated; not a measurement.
{"material": "Hf on CdS(0001)", "family": "semiconductors under one contact", "design": {"semiconductor": "CdS", "face": "(0001)", "contact": "Hf"}, "name": "Hf on CdS(0001)", "semiconductor": "CdS", "semiconductor_face": "(0001)", "contact": "Hf", "contact_structure": "hcp", "contact_space_group": "P6_3/mmc", "spin": "none, so any magnetic order is left out", "terminating_element": null, "segregated_element": null, "method": "Periodic cells of alternating semiconductor and contact, each with two interfaces and its own orientation of the contact, which takes the strain. The learned potential PET-MAD chose each cell's endings and arrangement. Our DFT code then relaxed all but the semiconductor's middle in r²SCAN (PAW, 480 eV). A barrier joins r²SCAN's Fermi level to the bulk's HSE06 band edges through the electrostatic potential in that middle, with spin–orbit coupling in the valence edge. It is the named face's, and the interface energy is the mean of that face's and the opposite one's. The interface energy is against the bulk semiconductor and the strained contact, whose strain energy is the learned potential's, at the chemical potentials given, which are in the middle of any range that is left free, and against the pure element for any added atoms. That with no reservoir has each cell at the potentials that favour it least, of those that the two crystals allow. A relaxation has settled once its forces are under 0.12 eV/Å and the next step promises under 0.03 eV, or once they are under 0.35 eV/Å and two steps have gained under 0.03 eV.", "check_against_measurements": {"summary": "The calculated electron barriers were compared with 84 published values, for cleanly laid metals and a few silicides on 16 semiconductors, and their difference between two semiconductors under one contact was 0.42 eV off (root mean square), or 0.38 eV without two partly finished cases. Diamond, SiC, GaN and ZnO were then set aside, as their barriers had been 0.6 to 1.2 eV off in separate checks of changing the contact, and on the other eleven it was 0.30 eV off, against 0.58 eV for predicting none, with barriers that were 0.16 eV too low on average, and nearly 0.4 eV on ZnS, ZnTe and CdTe. The difference between two contacts on one III–V crystal was worse than predicting none, and so was that between two nitrides or other such compounds on Si or Ge. On Ge, counting a later comparison, six of the seven contacts that were calculated under 0.35 eV measure 0.49 to 0.60. The ordered alloys, InAs, GaSb, AlSb, AlP, BP, BAs, BeTe, CdSe, the polar faces of CdS, compound contacts on any of these but Si and Ge, hole barriers, interface energies and the effect of changing the face are unchecked.", "properties": {"electron barrier": {"bar": "missed, with an error in a change of 0.42 eV, against a bar of 0.40 and 1.50 for predicting no change, once two partly finished cases are counted", "least_change_taken_as_resolved": "0.45 eV"}}, "failed": {"a barrier's change between two contacts on one III–V crystal": "an error in a change of 0.22 eV, against a bar of 0.40 and 0.17 for predicting no change", "a barrier's change between two nitrides or other such compounds on Si or Ge": "an error in a change of 0.36 eV, against a bar of 0.40 and 0.26 for predicting no change"}}, "notes": ["on this polar face the barrier is rough, as the potential's slope in the semiconductor's middle is followed in a straight line to the face", "every interface is clean and at 0 K; the search lets the outer 3 to 4 Å of each crystal mix, which for a reactive metal can take up most or all of the contact, as that may be only 11 Å thick", "the search is short and can miss the lowest arrangement, and the barriers have no image lowering or band bending", "the k-mesh is shifted to leave out the zone's centre, so states at a band's very edge aren't sampled; a negative barrier means that the Fermi level lies in the band, and its size is rough", "VASP supplied the band edges' small steps from the k-mesh to the true extrema, and the spin–orbit shift", "the search could add or remove outer atoms, so the element that meets the contact needn't be the one that usually ends this face"], "caution": "Some of these results are doubtful; see the notes after them.", "electron_barrier_eV": -0.33, "hole_barrier_eV": 2.5, "hse06_band_gap_eV": 2.16, "interface_energy_J_per_m2": -1.17, "interface_energy_with_no_reservoir_J_per_m2": -0.4, "values_are": "means over the cells", "cells_without_a_result": 0, "barrier_standard_error_eV": 0.1, "barrier_standard_error_is": "from the 0.14 eV by which such a contact's cells usually scatter", "chemical_potentials_against_the_elements_eV": {"Cd": -0.81, "S": -0.81, "Hf": 0.0}, "cells": [{"contact_face": "(0001)", "contact_strains_percent": [-1.5, -1.5], "area_angstrom2": 60.2, "formula": "Cd27Hf41S35", "electron_barrier_eV": -0.27, "hole_barrier_eV": 2.44, "interface_energy_J_per_m2": -1.31, "rough_electron_barrier_at_the_opposite_face_eV": 0.7, "k_mesh": [4, 4, 1], "largest_force_eV_per_angstrom": 0.07, "relaxation_settled": true, "thickest_mixed_layer_angstrom": 1.8, "contact_atoms": 41, "contact_atoms_over_3.6_angstrom_from_the_semiconductors": 23, "structure_from_the_learned_potential": {"lattice_angstrom": [[8.341, 0.0, 0.0], [-4.17, 7.223, 0.0], [4.75, -1.584, 40.065]], "species": ["Hf", "Hf", "Hf", "Hf", "Hf", "Hf", "Hf", "Hf", "Hf", "Hf", "Hf", "Hf", "Hf", "Hf", "S", "S", "S", "S", "S", "Cd", "Cd", "Cd", "S", "S", "S", "S", "Cd", "Cd", "Cd", "Cd", "S", "S", "S", "S", "Cd", "Cd", "Cd", "Cd", "S", "S", "S", "S", "Cd", "Cd", "Cd", "Cd", "S", "S", "S", "S", "Cd", "Cd", "Cd", "Cd", "S", "S", "S", "S", "Cd", "Cd", "Cd", "Cd", "S", "S", "S", "S", "Cd", "Cd", "Cd", "Cd", "S", "S", "S", "S", "Hf", "Hf", "Hf", "Hf", "Hf", "Hf", "S", "S", "Hf", "Hf", "Hf", "Hf", "Hf", "Hf", "Hf", "Hf", "Hf", "Hf", "Hf", "Hf", "Hf", "Hf", "Hf", "Hf", "Hf", "Hf", "Hf", "Hf", "Hf"], "cartesian_positions_angstrom": [[3.309, 3.713, -16.599], [0.308, 2.657, -16.6], [5.676, 1.624, -16.559], [0.926, 5.762, -16.562], [2.71, 0.61, -16.556], [-2.04, 4.773, -16.54], [3.906, 6.809, -16.513], [2.122, 2.358, -14.149], [5.132, 3.376, -14.14], [2.702, 5.396, -14.078], [-0.223, 4.326, -14.079], [4.47, 0.237, -14.066], [7.431, 1.349, -14.031], [-2.682, 6.511, -13.972], [3.908, 2.072, -12.361], [4.47, 5.041, -12.347], [0.894, 1.151, -12.344], [2.154, 7.112, -12.328], [-0.886, 5.919, -12.308], [1.835, 3.895, -11.537], [-1.698, 3.239, -11.519], [4.446, 0.248, -10.661], [2.022, 3.656, -9.032], [6.308, 3.54, -9.031], [4.176, 7.204, -9.057], [-0.015, 7.233, -8.339], [-2.259, 5.958, -8.066], [4.137, 2.574, -8.045], [0.022, 2.27, -8.053], [2.27, 6.02, -8.015], [2.085, 6.019, -5.5], [4.17, 2.408, -5.5], [-2.085, 6.019, -5.5], [0.0, 2.408, -5.5], [0.0, 0.0, -4.666], [-2.085, 3.612, -4.666], [4.17, 0.0, -4.666], [2.085, 3.612, -4.666], [0.0, 0.0, -2.112], [-2.085, 3.612, -2.112], [4.17, 0.0, -2.112], [2.085, 3.612, -2.112], [2.085, 6.019, -1.277], [4.17, 2.408, -1.277], [-2.085, 6.019, -1.277], [0.0, 2.408, -1.277], [2.085, 6.019, 1.277], [4.17, 2.408, 1.277], [-2.085, 6.019, 1.277], [0.0, 2.408, 1.277], [0.0, 0.0, 2.112], [-2.085, 3.612, 2.112], [4.17, 0.0, 2.112], [2.085, 3.612, 2.112], [0.0, 0.0, 4.666], [-2.085, 3.612, 4.666], [4.17, 0.0, 4.666], [2.085, 3.612, 4.666], [2.085, 6.019, 5.5], [4.17, 2.408, 5.5], [-2.085, 6.019, 5.5], [0.0, 2.408, 5.5], [2.099, 6.1, 8.051], [0.021, 2.377, 8.062], [-2.043, 5.98, 8.066], [4.107, 2.378, 8.126], [6.248, 3.559, 8.771], [2.05, 3.688, 8.782], [-4.109, 7.199, 8.81], [-0.002, 7.187, 8.933], [1.57, 4.286, 11.276], [6.305, 3.459, 11.335], [4.343, 6.926, 11.402], [-0.053, 6.975, 11.596], [-0.55, 1.764, 12.649], [4.777, 1.894, 12.733], [2.25, 6.322, 12.866], [-0.564, 4.844, 13.129], [2.026, 0.194, 13.181], [1.966, 3.096, 13.352], [3.912, 4.608, 13.88], [6.34, 2.9, 14.34], [6.824, 0.741, 15.613], [-0.28, 6.911, 15.635], [-3.222, 5.925, 15.746], [2.031, 4.949, 15.786], [4.304, 2.806, 15.826], [1.443, 1.68, 15.912], [-0.738, 3.887, 16.112], [2.631, 3.168, 18.38], [5.614, 4.176, 18.337], [3.318, 6.267, 18.285], [5.06, 1.086, 18.25], [0.354, 5.274, 18.449], [2.139, 0.017, 18.374], [-0.305, 2.07, 18.391], [2.117, 4.876, 20.935], [-3.27, 5.908, 20.893], [6.843, 0.733, 20.872], [4.484, 2.8, 20.904], [-0.288, 6.947, 20.916], [1.502, 1.776, 20.921], [-0.879, 3.852, 20.925]]}, "structure_relaxed_in_r2scan": {"lattice_angstrom": [[8.341, 0.0, 0.0], [-4.17, 7.223, 0.0], [4.726, -1.557, 40.133]], "species": ["Hf", "Hf", "Hf", "Hf", "Hf", "Hf", "Hf", "Hf", "Hf", "Hf", "Hf", "Hf", "Hf", "Hf", "S", "S", "S", "S", "S", "Cd", "Cd", "Cd", "S", "S", "S", "S", "Cd", "Cd", "Cd", "Cd", "S", "S", "S", "S", "Cd", "Cd", "Cd", "Cd", "S", "S", "S", "S", "Cd", "Cd", "Cd", "Cd", "S", "S", "S", "S", "Cd", "Cd", "Cd", "Cd", "S", "S", "S", "S", "Cd", "Cd", "Cd", "Cd", "S", "S", "S", "S", "Cd", "Cd", "Cd", "Cd", "S", "S", "S", "S", "Hf", "Hf", "Hf", "Hf", "Hf", "Hf", "S", "S", "Hf", "Hf", "Hf", "Hf", "Hf", "Hf", "Hf", "Hf", "Hf", "Hf", "Hf", "Hf", "Hf", "Hf", "Hf", "Hf", "Hf", "Hf", "Hf", "Hf", "Hf"], "cartesian_positions_angstrom": [[3.3, 3.727, -16.617], [0.314, 2.666, -16.612], [5.695, 1.635, -16.592], [0.936, 5.775, -16.595], [2.724, 0.626, -16.592], [-2.039, 4.781, -16.578], [3.908, 6.824, -16.553], [2.095, 2.372, -14.169], [5.126, 3.385, -14.179], [2.699, 5.419, -14.112], [-0.232, 4.349, -14.15], [4.486, 0.244, -14.105], [7.454, 1.359, -14.064], [-2.679, 6.504, -14.044], [3.899, 2.09, -12.403], [4.473, 5.047, -12.382], [0.914, 1.109, -12.36], [2.164, 7.143, -12.335], [-0.891, 5.921, -12.363], [1.802, 3.923, -11.555], [-1.677, 3.203, -11.554], [4.381, 0.258, -10.732], [2.019, 3.652, -9.019], [6.314, 3.536, -9.032], [4.182, 7.193, -9.042], [-0.009, 7.238, -8.388], [-2.236, 5.951, -8.093], [4.143, 2.574, -8.067], [0.021, 2.269, -8.066], [2.254, 6.019, -8.035], [2.085, 6.019, -5.5], [4.17, 2.408, -5.5], [-2.085, 6.019, -5.5], [0.0, 2.408, -5.5], [0.0, 0.0, -4.666], [-2.085, 3.612, -4.666], [4.17, 0.0, -4.666], [2.085, 3.612, -4.666], [0.0, 0.0, -2.112], [-2.085, 3.612, -2.112], [4.17, 0.0, -2.112], [2.085, 3.612, -2.112], [2.085, 6.019, -1.277], [4.17, 2.408, -1.277], [-2.085, 6.019, -1.277], [0.0, 2.408, -1.277], [2.085, 6.019, 1.277], [4.17, 2.408, 1.277], [-2.085, 6.019, 1.277], [0.0, 2.408, 1.277], [0.0, 0.0, 2.112], [-2.085, 3.612, 2.112], [4.17, 0.0, 2.112], [2.085, 3.612, 2.112], [0.0, 0.0, 4.666], [-2.085, 3.612, 4.666], [4.17, 0.0, 4.666], [2.085, 3.612, 4.666], [2.085, 6.019, 5.5], [4.17, 2.408, 5.5], [-2.085, 6.019, 5.5], [0.0, 2.408, 5.5], [2.108, 6.066, 8.042], [0.042, 2.375, 8.055], [-2.029, 5.957, 8.057], [4.132, 2.36, 8.098], [6.266, 3.543, 8.822], [2.095, 3.654, 8.854], [-4.098, 7.186, 8.814], [0.015, 7.173, 8.964], [1.5, 4.315, 11.289], [6.223, 3.395, 11.365], [4.289, 6.906, 11.398], [-0.07, 6.987, 11.592], [-0.606, 1.748, 12.619], [4.73, 1.819, 12.888], [2.222, 6.315, 12.97], [-0.521, 4.85, 13.116], [1.991, 0.132, 13.154], [1.978, 3.116, 13.318], [3.892, 4.598, 13.991], [6.435, 2.851, 14.375], [6.838, 0.725, 15.736], [-0.26, 6.956, 15.633], [-3.246, 5.978, 15.802], [2.03, 4.934, 15.878], [4.377, 2.852, 15.898], [1.483, 1.746, 15.903], [-0.778, 3.968, 16.155], [2.636, 3.202, 18.41], [5.599, 4.247, 18.39], [3.316, 6.302, 18.33], [5.058, 1.123, 18.322], [0.364, 5.348, 18.457], [2.13, 0.058, 18.373], [-0.304, 2.108, 18.382], [2.089, 4.93, 20.96], [-3.293, 5.951, 20.929], [6.824, 0.78, 20.911], [4.452, 2.845, 20.932], [-0.313, 6.989, 20.932], [1.472, 1.811, 20.935], [-0.9, 3.893, 20.943]]}}, {"contact_face": "(0001)", "contact_strains_percent": [-0.4, -0.4], "area_angstrom2": 105.4, "formula": "Cd48Hf66S59", "electron_barrier_eV": -0.4, "hole_barrier_eV": 2.56, "interface_energy_J_per_m2": -1.03, "rough_electron_barrier_at_the_opposite_face_eV": 0.11, "depth_of_the_deepest_atom_whose_bonding_differs_from_the_bulks_angstrom": 6.8, "k_mesh": [4, 4, 1], "largest_force_eV_per_angstrom": 0.107, "relaxation_settled": true, "thickest_mixed_layer_angstrom": 2.0, "contact_atoms": 66, "contact_atoms_over_3.6_angstrom_from_the_semiconductors": 36, "structure_from_the_learned_potential": {"lattice_angstrom": [[-2.085, 10.835, 0.0], [-8.341, -7.223, 0.0], [-2.444, -0.767, 38.67]], "species": ["Hf", "Hf", "Hf", "Hf", "Hf", "Hf", "Hf", "Hf", "Hf", "Hf", "Hf", "Hf", "Hf", "Hf", "Hf", "Hf", "Hf", "Hf", "Hf", "Hf", "Hf", "Hf", "Hf", "Hf", "S", "S", "S", "S", "S", "S", "S", "S", "Cd", "Cd", "Cd", "Cd", "Cd", "Cd", "S", "S", "S", "S", "S", "S", "S", "Cd", "Cd", "Cd", "Cd", "Cd", "Cd", "Cd", "S", "S", "S", "S", "S", "S", "S", "Cd", "Cd", "Cd", "Cd", "Cd", "Cd", "Cd", "S", "S", "S", "S", "S", "S", "S", "Cd", "Cd", "Cd", "Cd", "Cd", "Cd", "Cd", "S", "S", "S", "S", "S", "S", "S", "Cd", "Cd", "Cd", "Cd", "Cd", "Cd", "Cd", "S", "S", "S", "S", "S", "S", "S", "Cd", "Cd", "Cd", "Cd", "Cd", "Cd", "Cd", "S", "Cd", "S", "S", "S", "S", "Cd", "Cd", "Cd", "S", "S", "Cd", "Cd", "Cd", "S", "Hf", "S", "S", "Hf", "Hf", "Hf", "Hf", "Hf", "S", "S", "S", "S", "S", "S", "Hf", "Hf", "Hf", "Hf", "Hf", "Hf", "Hf", "Hf", "Hf", "Hf", "Hf", "Hf", "Hf", "Hf", "Hf", "Hf", "Hf", "Hf", "Hf", "Hf", "Hf", "Hf", "Hf", "Hf", "Hf", "Hf", "Hf", "Hf", "Hf", "Hf", "Hf", "Hf", "Hf", "Hf", "Hf", "Hf"], "cartesian_positions_angstrom": [[-7.2, -1.574, -16.615], [-0.972, -0.383, -16.627], [-9.288, 0.851, -16.595], [-4.071, -1.0, -16.582], [-3.037, 2.034, -16.558], [-6.156, 1.445, -16.554], [-8.265, -4.583, -16.559], [-8.227, 3.849, -16.539], [-5.104, -4.026, -16.536], [-1.966, 5.057, -16.524], [-4.07, 7.442, -16.512], [-5.075, 4.438, -16.493], [-7.568, 0.239, -14.155], [-9.688, 2.69, -14.147], [-5.504, -2.221, -14.136], [-4.434, 0.778, -14.12], [-1.327, 1.337, -14.118], [-6.588, -5.198, -14.076], [-2.273, 6.878, -14.059], [-2.378, -1.572, -14.068], [-3.295, 3.823, -14.046], [-8.514, -2.718, -14.057], [-6.484, 3.236, -14.035], [-5.442, 6.233, -13.998], [-5.909, -0.438, -12.399], [-8.019, 2.002, -12.378], [-2.703, 8.704, -12.372], [-1.327, 3.1, -12.361], [-3.637, 5.692, -12.339], [-3.797, -2.752, -12.344], [-6.986, 5.124, -12.324], [-4.638, 2.522, -12.301], [-8.147, -6.728, -11.568], [-6.549, -3.369, -11.555], [-8.799, -0.608, -11.523], [-3.194, -0.095, -11.494], [-6.566, 3.173, -10.712], [-3.059, 3.967, -10.663], [-4.074, -0.078, -9.062], [-8.318, -7.176, -9.059], [-6.259, -3.596, -9.042], [-8.36, -0.071, -9.038], [-4.153, 7.243, -9.062], [-2.118, 3.638, -8.495], [-6.256, 3.59, -8.405], [-6.242, -1.21, -8.097], [-2.038, -1.303, -8.06], [-6.162, 6.202, -8.051], [-8.243, -4.841, -8.043], [-8.49, 2.302, -8.027], [-2.178, 6.202, -7.99], [-4.144, 2.162, -7.966], [-8.341, -4.816, -5.5], [-2.085, 6.019, -5.5], [-6.256, -1.204, -5.5], [-8.341, 2.408, -5.5], [-2.085, -1.204, -5.5], [-4.17, 2.408, -5.5], [-6.256, 6.019, -5.5], [-6.256, -3.612, -4.666], [-8.341, 0.0, -4.666], [-4.17, 0.0, -4.666], [-6.256, 3.612, -4.666], [0.0, 0.0, -4.666], [-2.085, 3.612, -4.666], [-4.17, 7.223, -4.666], [-6.256, -3.612, -2.112], [-8.341, 0.0, -2.112], [-4.17, 0.0, -2.112], [-6.256, 3.612, -2.112], [0.0, 0.0, -2.112], [-2.085, 3.612, -2.112], [-4.17, 7.223, -2.112], [-8.341, -4.816, -1.277], [-2.085, 6.019, -1.277], [-6.256, -1.204, -1.277], [-8.341, 2.408, -1.277], [-2.085, -1.204, -1.277], [-4.17, 2.408, -1.277], [-6.256, 6.019, -1.277], [-8.341, -4.816, 1.277], [-2.085, 6.019, 1.277], [-6.256, -1.204, 1.277], [-8.341, 2.408, 1.277], [-2.085, -1.204, 1.277], [-4.17, 2.408, 1.277], [-6.256, 6.019, 1.277], [-6.256, -3.612, 2.112], [-8.341, 0.0, 2.112], [-4.17, 0.0, 2.112], [-6.256, 3.612, 2.112], [0.0, 0.0, 2.112], [-2.085, 3.612, 2.112], [-4.17, 7.223, 2.112], [-6.256, -3.612, 4.666], [-8.341, 0.0, 4.666], [-4.17, 0.0, 4.666], [-6.256, 3.612, 4.666], [0.0, 0.0, 4.666], [-2.085, 3.612, 4.666], [-4.17, 7.223, 4.666], [-8.341, -4.816, 5.5], [-2.085, 6.019, 5.5], [-6.256, -1.204, 5.5], [-8.341, 2.408, 5.5], [-2.085, -1.204, 5.5], [-4.17, 2.408, 5.5], [-6.256, 6.019, 5.5], [-6.331, 6.056, 7.989], [-0.063, -0.028, 8.134], [-8.348, -4.716, 8.013], [-8.282, 2.33, 8.043], [-4.315, 2.47, 8.072], [-2.298, -1.287, 8.35], [-4.487, 0.048, 8.597], [-8.447, -0.085, 8.653], [-2.127, 3.516, 8.893], [-2.201, 5.951, 8.082], [-6.434, -1.436, 9.227], [-6.34, 3.764, 9.228], [-4.348, 6.856, 9.359], [-6.366, -4.742, 9.645], [-8.3, -6.862, 10.665], [-1.846, -1.178, 11.032], [-4.16, 0.437, 11.285], [-2.398, 3.838, 11.533], [-8.206, 3.545, 11.756], [-4.756, 3.121, 11.708], [-6.292, 5.828, 11.723], [-2.992, 6.311, 11.919], [-6.126, -1.1, 11.835], [-1.935, 8.614, 12.586], [-6.821, 1.633, 12.654], [-6.18, -3.524, 12.552], [-8.5, -1.229, 12.644], [-5.102, 7.943, 12.611], [-1.83, 0.382, 13.004], [-2.801, 3.649, 14.232], [-7.923, 5.396, 14.325], [-7.902, -3.027, 14.407], [-4.694, 6.028, 14.428], [-3.726, 9.111, 14.446], [-4.07, 0.625, 14.001], [-8.877, 2.458, 14.548], [-5.798, 3.176, 14.524], [-4.836, -2.334, 14.468], [-1.713, 6.696, 14.575], [-6.965, -0.076, 14.591], [-0.459, 1.295, 14.735], [-3.442, 7.314, 17.018], [-2.415, 1.868, 16.918], [-3.412, -1.084, 16.872], [-6.486, 6.664, 16.954], [-7.558, 3.693, 17.019], [-4.382, 4.311, 17.004], [-5.494, 1.267, 16.929], [-6.54, -1.775, 17.029], [-7.471, -4.724, 17.039], [-2.339, 10.24, 17.01], [-8.607, 0.651, 17.031], [-1.292, 4.783, 16.897], [-4.789, 6.074, 19.549], [-3.747, 0.664, 19.459], [-4.762, -2.367, 19.507], [-7.891, 5.485, 19.548], [-8.945, 2.484, 19.572], [-5.813, 3.065, 19.534], [-6.851, 0.068, 19.549], [-7.916, -2.947, 19.532], [-0.618, 1.272, 19.542], [-3.741, 9.107, 19.523], [-1.654, 6.672, 19.511], [-2.689, 3.666, 19.505]]}, "structure_relaxed_in_r2scan": {"lattice_angstrom": [[-2.085, 10.835, 0.0], [-8.341, -7.223, 0.0], [-2.451, -0.787, 38.714]], "species": ["Hf", "Hf", "Hf", "Hf", "Hf", "Hf", "Hf", "Hf", "Hf", "Hf", "Hf", "Hf", "Hf", "Hf", "Hf", "Hf", "Hf", "Hf", "Hf", "Hf", "Hf", "Hf", "Hf", "Hf", "S", "S", "S", "S", "S", "S", "S", "S", "Cd", "Cd", "Cd", "Cd", "Cd", "Cd", "S", "S", "S", "S", "S", "S", "S", "Cd", "Cd", "Cd", "Cd", "Cd", "Cd", "Cd", "S", "S", "S", "S", "S", "S", "S", "Cd", "Cd", "Cd", "Cd", "Cd", "Cd", "Cd", "S", "S", "S", "S", "S", "S", "S", "Cd", "Cd", "Cd", "Cd", "Cd", "Cd", "Cd", "S", "S", "S", "S", "S", "S", "S", "Cd", "Cd", "Cd", "Cd", "Cd", "Cd", "Cd", "S", "S", "S", "S", "S", "S", "S", "Cd", "Cd", "Cd", "Cd", "Cd", "Cd", "Cd", "S", "Cd", "S", "S", "S", "S", "Cd", "Cd", "Cd", "S", "S", "Cd", "Cd", "Cd", "S", "Hf", "S", "S", "Hf", "Hf", "Hf", "Hf", "Hf", "S", "S", "S", "S", "S", "S", "Hf", "Hf", "Hf", "Hf", "Hf", "Hf", "Hf", "Hf", "Hf", "Hf", "Hf", "Hf", "Hf", "Hf", "Hf", "Hf", "Hf", "Hf", "Hf", "Hf", "Hf", "Hf", "Hf", "Hf", "Hf", "Hf", "Hf", "Hf", "Hf", "Hf", "Hf", "Hf", "Hf", "Hf", "Hf", "Hf"], "cartesian_positions_angstrom": [[-7.186, -1.572, -16.64], [-0.964, -0.391, -16.632], [-9.266, 0.825, -16.612], [-4.046, -0.988, -16.599], [-3.021, 2.048, -16.58], [-6.154, 1.436, -16.595], [-8.231, -4.596, -16.586], [-8.212, 3.86, -16.594], [-5.11, -4.029, -16.578], [-1.962, 5.036, -16.57], [-4.062, 7.457, -16.559], [-5.067, 4.433, -16.554], [-7.542, 0.217, -14.189], [-9.664, 2.682, -14.203], [-5.487, -2.207, -14.18], [-4.406, 0.791, -14.154], [-1.289, 1.363, -14.158], [-6.564, -5.202, -14.133], [-2.265, 6.868, -14.116], [-2.345, -1.563, -14.113], [-3.292, 3.838, -14.084], [-8.505, -2.744, -14.137], [-6.48, 3.243, -14.104], [-5.442, 6.246, -14.061], [-5.88, -0.429, -12.416], [-8.004, 1.997, -12.427], [-2.679, 8.709, -12.397], [-1.343, 3.136, -12.394], [-3.644, 5.719, -12.364], [-3.785, -2.743, -12.383], [-6.978, 5.137, -12.359], [-4.63, 2.524, -12.323], [-8.153, -6.74, -11.596], [-6.55, -3.356, -11.583], [-8.811, -0.61, -11.555], [-3.151, -0.084, -11.514], [-6.558, 3.179, -10.782], [-3.069, 3.978, -10.72], [-4.083, -0.07, -9.046], [-8.332, -7.181, -9.049], [-6.265, -3.593, -9.03], [-8.37, -0.068, -9.031], [-4.155, 7.234, -9.051], [-2.129, 3.634, -8.531], [-6.269, 3.584, -8.448], [-6.242, -1.201, -8.116], [-2.047, -1.298, -8.079], [-6.178, 6.184, -8.079], [-8.253, -4.84, -8.06], [-8.492, 2.304, -8.047], [-2.174, 6.179, -8.005], [-4.156, 2.181, -7.98], [-8.341, -4.816, -5.5], [-2.085, 6.019, -5.5], [-6.256, -1.204, -5.5], [-8.341, 2.408, -5.5], [-2.085, -1.204, -5.5], [-4.17, 2.408, -5.5], [-6.256, 6.019, -5.5], [-6.256, -3.612, -4.666], [-8.341, 0.0, -4.666], [-4.17, 0.0, -4.666], [-6.256, 3.612, -4.666], [0.0, 0.0, -4.666], [-2.085, 3.612, -4.666], [-4.17, 7.223, -4.666], [-6.256, -3.612, -2.112], [-8.341, 0.0, -2.112], [-4.17, 0.0, -2.112], [-6.256, 3.612, -2.112], [0.0, 0.0, -2.112], [-2.085, 3.612, -2.112], [-4.17, 7.223, -2.112], [-8.341, -4.816, -1.277], [-2.085, 6.019, -1.277], [-6.256, -1.204, -1.277], [-8.341, 2.408, -1.277], [-2.085, -1.204, -1.277], [-4.17, 2.408, -1.277], [-6.256, 6.019, -1.277], [-8.341, -4.816, 1.277], [-2.085, 6.019, 1.277], [-6.256, -1.204, 1.277], [-8.341, 2.408, 1.277], [-2.085, -1.204, 1.277], [-4.17, 2.408, 1.277], [-6.256, 6.019, 1.277], [-6.256, -3.612, 2.112], [-8.341, 0.0, 2.112], [-4.17, 0.0, 2.112], [-6.256, 3.612, 2.112], [0.0, 0.0, 2.112], [-2.085, 3.612, 2.112], [-4.17, 7.223, 2.112], [-6.256, -3.612, 4.666], [-8.341, 0.0, 4.666], [-4.17, 0.0, 4.666], [-6.256, 3.612, 4.666], [0.0, 0.0, 4.666], [-2.085, 3.612, 4.666], [-4.17, 7.223, 4.666], [-8.341, -4.816, 5.5], [-2.085, 6.019, 5.5], [-6.256, -1.204, 5.5], [-8.341, 2.408, 5.5], [-2.085, -1.204, 5.5], [-4.17, 2.408, 5.5], [-6.256, 6.019, 5.5], [-6.301, 6.04, 7.947], [-0.05, -0.062, 8.203], [-8.35, -4.758, 7.989], [-8.272, 2.308, 8.039], [-4.336, 2.423, 8.05], [-2.308, -1.296, 8.326], [-4.599, -0.037, 8.564], [-8.44, -0.131, 8.562], [-2.152, 3.457, 8.888], [-2.224, 5.91, 8.083], [-6.538, -1.577, 9.263], [-6.293, 3.8, 9.277], [-4.364, 6.905, 9.334], [-6.288, -4.641, 9.587], [-8.383, -6.834, 10.706], [-1.939, -1.125, 11.054], [-4.192, 0.375, 11.134], [-2.368, 3.808, 11.559], [-8.248, 3.61, 11.736], [-4.751, 3.187, 11.813], [-6.288, 5.88, 11.755], [-3.036, 6.239, 11.908], [-6.097, -1.169, 11.836], [-1.979, 8.571, 12.618], [-6.872, 1.759, 12.726], [-6.195, -3.554, 12.6], [-8.458, -1.186, 12.674], [-5.112, 7.964, 12.621], [-1.938, 0.37, 13.057], [-2.76, 3.646, 14.376], [-7.911, 5.385, 14.358], [-7.874, -2.992, 14.423], [-4.688, 6.028, 14.458], [-3.737, 9.096, 14.472], [-3.888, 0.649, 14.553], [-8.887, 2.462, 14.527], [-5.781, 3.126, 14.635], [-4.794, -2.397, 14.507], [-1.684, 6.714, 14.584], [-6.899, -0.023, 14.576], [-0.468, 1.304, 14.716], [-3.441, 7.285, 17.031], [-2.404, 1.854, 16.953], [-3.39, -1.142, 16.967], [-6.49, 6.612, 16.971], [-7.59, 3.686, 17.019], [-4.361, 4.309, 17.025], [-5.514, 1.235, 17.024], [-6.545, -1.771, 17.024], [-7.472, -4.708, 17.025], [-2.339, 10.213, 17.004], [-8.586, 0.669, 17.032], [-1.276, 4.784, 16.911], [-4.782, 6.065, 19.553], [-3.739, 0.644, 19.546], [-4.768, -2.389, 19.508], [-7.887, 5.459, 19.545], [-8.936, 2.454, 19.548], [-5.811, 3.058, 19.538], [-6.855, 0.04, 19.554], [-7.902, -2.971, 19.536], [-0.602, 1.247, 19.525], [-3.725, 9.073, 19.53], [-1.646, 6.644, 19.496], [-2.677, 3.65, 19.526]]}}], "notes_on_the_results": {"notes": ["in cells 1 and 2 the two interfaces together are rich in the semiconductor's anions, as the search could choose among a face's endings and add atoms; a real contact with fewer to draw on could have another barrier", "at electron barriers under 0.18 eV the Fermi level is inside r²SCAN's own conduction band, whose electrons may hold the barrier up", "in all of its cells the two crystals have mixed, so the interface isn't abrupt: the barrier there is that of the mixed layer found, and not of the contact's own crystal and face, and the interface energy includes the heat of that reaction, as far as this thin cell and short search let it go", "the search could add or remove atoms at the chemical potentials given, as if from a reservoir, and the interface energy includes what that gained; had the two crystals been their only source, with pure elements left over, the same cells would give −0.40 J/m², or less if those elements reacted in turn", "the calculated gap is 0.2 to 0.4 eV narrower than the measured one"]}, "run_times": ["structure search with the learned potential PET-MAD, 2 runs (103 to 173 atoms): 460 to 981 s each on 16 vCPUs (AMD EPYC).", "r²SCAN relaxation in our DFT code, 2 runs (103 to 173 atoms): 397 to 1,068 s each on 16 vCPUs (AMD EPYC).", "r²SCAN single point in our DFT code (103 atoms): 1,171 s on 16 vCPUs (AMD EPYC).", "r²SCAN single point in our DFT code (173 atoms): 651 s on 60 vCPUs (AMD EPYC)."]}